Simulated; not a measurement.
{"formula": "CaGe", "space_group": "Cmcm", "property": "phonon-limited electrical resistivity", "method": {"name": "Harmonic phonons and their coupling to the electrons by linear response in r²SCAN, without spin–orbit coupling, and then the Boltzmann equation, whose result our own script scales to the converged plasma energy", "program": "dft", "known_error": "In our tests it gave 0.35 to 1.6 times the measured resistivities of 37 compounds, and typically 0.85 times."}, "notes": ["The mesh of phonons stands for a supercell 12 Å wide. The electrons' smearing of 0.4 eV, with which the phonons were calculated, can hide a weak charge-density wave. For the sums over the Fermi surface, the phonons and their coupling were interpolated onto a much denser mesh.", "The resistivity that is given without an axis is the inverse of the conductivity's mean over directions, the mean free path is a mean too, and the plasma energy a root mean square.", "In our tests on 20 superconductors, λ in r²SCAN was typically 1.5 times the value inferred from experiment."], "caution": "Some of these results are doubtful; see the notes after them.", "values": {"resistivity_300K_microohm_cm": 36, "resistivity_by_axis_300K_microohm_cm": {"a": 34, "b": 72, "c": 25}, "resistivity_rise_300K_percent_per_K": 0.36, "resistivity_77K_microohm_cm": 5.5, "resistivity_of_8nm_wire_along_best_of_three_axes_300K_microohm_cm": 43, "current_weighted_mean_free_path_300K_nm": 9.4, "drude_lifetime_300K_fs": 15, "electronic_thermal_conductivity_by_wiedemann_franz_300K_W_per_m_K": 20, "plasma_energy_eV": 3.0, "plasma_energy_by_axis_eV": {"a": 3.0, "b": 2.1, "c": 3.6}, "root_mean_square_fermi_speed_1e6_m_per_s": 0.51, "states_of_both_spins_at_fermi_level_per_eV_per_atom": 0.32, "electron_phonon_coupling_lambda": 0.27, "transport_electron_phonon_coupling": 0.28, "phonon_energy_below_which_half_of_the_transport_coupling_lies_meV": 19, "phonon_energy_below_which_half_of_the_resistivity_at_77K_lies_meV": 14}, "structure": {"cell": {"a": 4.559, "b": 10.782, "c": 4.006}, "sites": [["Ca", "4c", 0, 0.1362, 0.25], ["Ge", "4c", 0, 0.4243, 0.25]], "relaxed_in": "r²SCAN", "starting_structure": "a calculated one from the Materials Project"}, "ground_state": {"method": "r²SCAN", "program": "dft", "energy_above_hull_meV_per_atom": 0, "magnetic_order": "none"}, "notes_on_the_results": {"notes": ["The density of states is averaged over much less than 0.1 eV, and a mean over that range differs from it.", "In μΩ cm, the resistivity is 1207 times the transport coupling, λ_tr, over the square of the plasma energy in eV, times 0.96 for how fully 300 K excites the phonons, and times 1.00 for the rest: the current favours the states that scatter least, and the bands change within kT of the Fermi level. The rise with temperature and the value at 77 K are by Ziman's formula, which at 77 K lay 10 to 80% above the full Boltzmann equation in our tests.", "The wire is a square one along c, the best of three directions at right angles, whose walls scatter every electron diffusely. Wires in other directions may differ: in our two tests on cubic metals, they gave up to 7% more in NiAl, and about twice as much in ReO₃.", "The mean free path isn't scaled to the converged plasma energy, and its convergence with the mesh for the Fermi surface wasn't checked. With an eighth of the points on the mesh for the Fermi surface, the resistivity comes out 10% lower, and changes by up to 11% along single directions, and the wire's differs by 20%. That is usually mostly the coarser mesh's own error, and no error bar. The full mesh's density of states is within 3% of the converged one. The phonons' own mesh wasn't refined. The phonons were calculated directly at none of the wavevectors that would double the primitive cell, so an instability there could be missed."]}, "run_times": {"this_property": ["r²SCAN single point (4 atoms, 90 k-points): 3 s on 4 vCPUs (Intel Xeon Platinum 8488C).", "r²SCAN relaxation (4 atoms, 420 k-points, 2 steps): 5 s on 4 vCPUs (Intel Xeon 6975P-C).", "r²SCAN relaxation (4 atoms, 2,400 k-points, 2 steps): 7 s on 16 vCPUs (AMD EPYC).", "r²SCAN DFPT electron–phonon coupling with its ground state, Boltzmann resistivity and Eliashberg equations (4 atoms, 9×9×9 k-mesh, 3×3×3 q-mesh, 20×20×20 fine k- and q-mesh): 15 min on 60 vCPUs (AMD EPYC).", "Together these used 15 vCPU-hours."]}}